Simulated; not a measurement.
{"formula": "ZrNi6Si4", "space_group": "P-6m2", "property": "optical response and colour of a metal", "method": {"name": "r²SCAN", "program": "dft", "known_error": "In our tests on 21 metals, its reflectance near 633 nm missed the measured one by 4 percentage points in the median, but by 19 to 28 in copper, TiN and AuAl₂, and in an earlier test by 38 in VN."}, "notes": ["The spectrum is that of independent particles, without local fields or spin–orbit coupling. The free electrons' damping isn't calculated, but taken as 0.1 eV. The transitions between bands are smeared by 0.1 eV, and their lifetimes, which would smooth peaks and dips, are left out.", "A reflectance is a flat surface's at normal incidence, and the colour is that of its mirror reflection in daylight. They and ε are means over polarisations. The film is free-standing and has that mean ε, and the sunlight is AM1.5G. The sphere is far smaller than the wavelength, and a value for a range is a mean over photon energy.", "The lowest plasmon is taken as the first energy at which ε₁ rises through zero with an ε₂ under 2, or under 5 if that zero is sharp. The strongest peak of energy loss can lie far higher. Over 8 eV ε₁ often grazes zero, so the plasmon can be many eV wide, and another zero could have counted. Its energy hasn't been tested against measurement."], "values": {"unscreened_plasma_energy_of_free_electrons_eV": 3.06, "least_unscreened_plasma_energy_over_polarisations_eV": 2.71, "polarisation_of_plasmon_and_onset": "along c", "lowest_plasmon_eV": 19.38, "interband_onset_eV": null, "reflectance_percent": {"450 nm": 46, "550 nm": 45, "633 nm": 49, "650 nm": 49}, "permittivity_at_633_nm": {"ε1": 4.6, "ε2": 19}, "interband_ε2": {"0.5 eV": 49, "0.75 eV": 38, "1 eV": 23, "1.25 eV": 22, "1.5 eV": 22, "2 eV": 18, "3 eV": 14, "5 eV": 10}, "colour_CIELAB": {"L*": 74, "a*": 2, "b*": 1, "C*": 2}, "sunlight_absorbed_by_an_opaque_piece_percent": 48, "daylight_through_a_10_nm_film_percent": 27, "width_of_hyperbolic_range_eV": 0.0, "absorption_of_a_small_sphere_in_water_um2_per_um3": {"400 to 700 nm": 13, "700 to 1350 nm": 5.7}, "mean_interband_ε2_from_800_to_2500_nm": 30}, "structure": {"cell": {"a": 6.522, "c": 3.592}, "sites": [["Zr", "1a", 0, 0, 0], ["Ni", "3j", 0.5347, 0.4653, 0], ["Ni", "3k", 0.2022, 0.7978, 0.5], ["Si", "1c", "1/3", "2/3", 0], ["Si", "3k", 0.8066, 0.1934, 0.5]], "relaxed_in": "r²SCAN", "starting_structure": "a guess, made by putting other elements into another crystal's structure, and relaxing or resizing it with learned potentials"}, "ground_state": {"method": "r²SCAN", "program": "dft", "energy_above_hull_meV_per_atom": 1, "magnetic_order": "none"}, "notes_on_the_results": {"notes": ["The free electrons' plasma energy is 3.06 eV (2.7 across c and 3.7 along c). The plasmon is given for light polarised along c, where the crystal conducts best. That polarisation's ε₁ first rises through zero at 1.05 eV, but with an ε₂ of 16 that is too damped to count as a plasmon. The lowest zero that is sharp, or has little loss, is the plasmon at 19.38 eV.", "For light polarised along c, the ε₂ of the transitions between bands is already over 1 at 0.3 eV, the lowest energy that is looked at, so no onset is given. A clear window, in which it stays under 1 just above the plasmon, is looked for only where the plasmon lies under 5 eV.", "At 633 nm, depending on the polarisation, it reflects 47% across c and 53% along c, a contrast of 6 points.", "The absorption of a small sphere of it in water has no strong, clear peak between 0.5 and 5 eV, but rises to 42 μm² per μm³ by 5 eV. The sphere's plasmon needs ε₁ near −3.5 and a small ε₂.", "From 3.44 eV to 4.08 eV, ε₁ is negative for one polarisation and positive for another, and that is the widest of several such stretches. But to count as hyperbolic it has to be larger in size than ε₂ in both, and no such range is 0.05 eV wide. Within that stretch it comes nearest at 3.76 eV, where ε is 3.7 + 12i across c and −1.2 + 13i along c."]}, "run_times": {"this_property": ["r²SCAN single point with independent-particle optics (11 atoms, 588 k-points, 149 bands, k·p interpolation between the k-points): 85 s on 4 vCPUs (AMD EPYC)."]}}